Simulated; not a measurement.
{"formula": "Ag2S", "space_group": "Cmcm", "property": "band gap under pressure", "method": {"name": "r²SCAN, from cells of slightly less and more volume with the shape and atoms relaxed, at 0 K", "program": "dft", "known_error": "In our tests of r²SCAN on nine mostly stiff crystals without moments, the gap's dE/d ln V was on average 1.0 eV from the measured one and its dE/dP 7 meV per GPa, though a soft crystal's error per GPa can be many times that."}, "notes": ["The remaining notes are on the crystal's structure and ground state.", "r²SCAN puts Cu's and Ag's filled d levels too high, so such a compound's gap is typically 0.6 to 1.1 eV too narrow, and can close."], "caution": "Some of these results are doubtful; see the notes after them.", "structure": {"cell": {"a": 4.759, "b": 6.964, "c": 7.379}, "sites": [["Ag", "4a", 0, 0, 0], ["Ag", "4c", 0, 0.3872, 0.25], ["S", "4c", 0, 0.7751, 0.25]], "relaxed_in": "r²SCAN", "starting_structure": "a measured one from the Crystallography Open Database"}, "values": {"gap_slope_with_pressure_meV_per_GPa": null, "gap_slope_with_log_volume_eV": null, "least_direct_gap_slope_with_log_volume_eV": null, "hydrostatic_bulk_modulus_GPa": 25.2}, "ground_state": {"method": "r²SCAN", "program": "dft", "energy_above_hull_meV_per_atom": 0, "band_gap_eV": 1.5, "magnetic_order": "none"}, "notes_on_the_results": {"notes": ["With 2% less and more volume (steps of 0.02 in ln V), and the shape and atoms relaxed, the pressure changes by +0.56 and −0.44 GPa, which is a bulk modulus of 25.2 GPa. Each 1% of volume changes a by −0.19%, b by 0.42% and c by 0.77%.", "The r²SCAN gap changes by −175 meV when squeezed and by +82 meV when stretched. Those make no single slope. The squeezed side alone gives a dE/d ln V of 8.74 eV and the stretched side 4.10, and neither counts as a result.", "The least direct gap changes by −22 meV when squeezed and by −11 meV when stretched. Those make no single slope. The squeezed side alone gives a dE/d ln V of 1.09 eV and the stretched side −0.53, and neither counts as a result.", "The remaining notes are on the crystal's structure and ground state.", "Its volume ends 8% larger than in the measured structure from which it began, which is beyond the usual error.", "The crystal's relaxation began in space group P2_1/c with 12 atoms in the primitive cell, and ended within 0.03 Å of the higher symmetry of space group Cmcm.", "Only estimates put some other structures of this formula higher, so one may still be lower. They rest partly on a stored DFT result in the DFT code's r²SCAN+rVV10, shifted by a fit to the scale of the DFT code's r²SCAN, and partly on a structure that a learned potential relaxed, and DFT didn't."]}, "run_times": {"this_property": ["r²SCAN relaxation in a fixed cell, 8 runs (6 atoms, 405 k-points): from 5 s (1 step) to 9 s (4 steps) on 16 vCPUs (AMD EPYC), summing to 56 s.", "r²SCAN single point with band energies, 3 runs (6 atoms, 96 k-points): from 7 s to 8 s (both of those: bands at 57 k-points) on 4 vCPUs (AMD EPYC), summing to 22 s.", "Together these used 16 vCPU-minutes."]}}